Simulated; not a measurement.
{"material": "amorphous SiO₂/largely crystalline HfO₂ with an oxide layer of 75% Y and 25% Sc", "family": "dipole layers between amorphous silica and largely crystalline hafnia", "design": {"dopant": "Y", "codopant": "Sc", "share": 25}, "added_cations_1e14_per_cm2": {"Sc": 1.81, "Y": 5.44}, "method": "Learned potentials made this structure. NEP89 quenched the two films, and PET-MAD relaxed them, and then, with every mass set to 25 u, melted the middle of the stack at 5000 K, held it at 3200 K for 4.5 ps, cooled it to 1400 K in 9 ps and then to 100 K, and relaxed it. r²SCAN at 500 eV (PAW, Γ point, dipole correction) then relaxed it for up to 12 steps, towards 0.12 eV/Å. Atoms tagged 0 stayed where the potentials put them, and those tagged 2 moved as one body. The undoped stacks' and crystalline oxides' values were calculated beforehand in the DFT code, with the same PAW files. A threshold shift is the vacuum step of a blank, which is the same stack with a layer of HfO₂, less this stack's.", "check_against_measurements": "This method missed its check: for six elements, differences between mean shifts were 0.32 V off, where 0.25 was allowed and predicting no change gives 0.44. That supports a large change's direction, and not its size. The other quantities are unchecked. Measured with Sc alone, in other stacks: −0.05 V for a whole film of its oxide, with fixed charge taken out (Adachi et al., ECS Transactions 11(4), 157, 2007). Measured with Y alone, in other stacks: −0.14 V for 0.1 nm of its oxide, and −0.22 V for 0.7 nm (Zheng et al., IEEE Transactions on Electron Devices, 2022).", "limits": "There is no silicon channel, gate metal or fixed charge, and the layer was put at the interface by hand. The potentials have no explicit long-range electrostatics. PET-MAD's energies favour large dipoles more than r²SCAN's do, so it probably exaggerates differences between layers. The slab's free faces can set its gap. The melt's height is fixed by an assumed volume for each oxide, which the added thickness mostly repeats.", "note": "This is one small glass. Its step scatters from glass to glass by 0.6 to 1.2 V, depending on the layer, so only the mean of many is a prediction. A state's shares are as the DFT code divides it among the atoms, and another division would give other shares.", "zero_of_the_shifts": "The blank only adds HfO₂ to HfO₂, which should shift nothing, yet its vacuum step lies 0.26 ± 0.05 V from that of the stack with no layer, for an unknown cause. So the zero of these shifts is unsure by about that much, and those from the blank were mostly more negative than the measured ones.", "threshold_shift_of_all_cells_V": {"mean": -0.371, "standard_error": 0.071, "cells": 128, "mean_from_the_stack_with_no_layer": -0.106}, "r2SCAN": {"vacuum_step_hafnia_less_silica_eV": -1.166, "slab_gap_eV": 3.949, "highest_filled_state_shares": {"O": 0.94, "Si": 0.0, "Hf": 0.03, "Y": 0.02, "Sc": 0.0}, "lowest_empty_state_shares": {"O": 0.52, "Si": 0.01, "Hf": 0.35, "Y": 0.04, "Sc": 0.08}, "threshold_shift_V": 0.076, "largest_force_left_eV_per_angstrom": 0.313, "dopants": {"Sc": {"effective_coordination_number": 3.99, "oxygen_bond_angstrom": 1.992, "share_of_its_oxygens_on_Si": 0.44, "share_of_its_oxygens_on_Hf": 0.56}, "Y": {"effective_coordination_number": 5.11, "oxygen_bond_angstrom": 2.25, "share_of_its_oxygens_on_Si": 0.25, "share_of_its_oxygens_on_Hf": 0.75}}, "Si_O_Si_bridges": 44, "oxygens_on_one_Si": 8, "O_O_bonds": 0}, "structure_from_the_learned_potentials": {"cell_angstrom": [10.5, 10.5, 29.0], "elements": "O O O Si O O Si Si O O O O O O Si O O Si Si O O O Si O O Si Si Si Si O O O Si Si O O O O O O O O O Si O Si O O O O O O Si Si Si O Si O Si O Si O O Si O Si Si O O O O O O O Hf Hf O O O Hf O O O Hf O Hf Hf O O O O Hf O Hf O O Hf O Hf O Hf O O Hf O Hf O O O O O O Hf O O O O Hf Hf Hf O O O O O Hf O Hf O O O Hf Hf Hf O O Hf O Hf O O O O O O O O O Y Y O Y Y O O Y O O O Sc Y Sc O O", "tags": "01010100010011000111100111110000001010000111001100110011100000001111001121211112211112222111111121111222212212222111221122211112121121122122112111111111111111111111", "positions_angstrom": [[1.491, 1.993, 8.655], [2.444, 4.106, 10.172], [9.067, 2.102, 5.149], [4.739, 9.217, 12.529], [9.126, 8.83, 7.306], [1.842, 6.247, 11.778], [10.117, 4.784, 8.03], [3.852, 3.66, 6.318], [1.049, 8.034, 7.373], [5.269, 8.475, 9.78], [8.272, 7.332, 5.306], [5.706, 0.946, 7.876], [7.216, 2.094, 9.677], [0.188, 10.206, 8.76], [5.2, 6.271, 6.932], [8.322, 10.027, 5.111], [3.523, 3.583, 7.878], [0.617, 0.998, 9.57], [1.97, 4.619, 11.624], [0.496, 3.9, 11.862], [9.244, 9.343, 11.554], [2.605, 4.09, 5.406], [10.39, 8.672, 8.309], [1.485, 0.487, 10.875], [7.694, 7.586, 10.392], [7.011, 2.777, 11.153], [6.689, 8.825, 10.383], [9.852, 3.466, 10.752], [1.323, 4.971, 5.78], [8.034, 4.657, 5.503], [4.728, 7.453, 5.926], [4.507, 6.543, 8.38], [7.152, 0.854, 8.627], [3.943, 8.838, 6.222], [2.738, 7.884, 10.026], [4.949, 4.838, 6.228], [10.048, 4.606, 9.609], [9.481, 3.463, 7.326], [6.614, 1.457, 5.43], [8.233, 0.871, 7.408], [0.058, 4.29, 5.04], [7.306, 10.033, 9.526], [9.26, 9.937, 14.293], [3.989, 7.93, 9.011], [1.112, 4.947, 7.408], [1.286, 8.006, 5.761], [9.958, 1.957, 10.166], [3.631, 1.806, 10.029], [4.82, 10.1, 5.796], [6.773, 6.34, 7.194], [5.787, 3.781, 11.29], [10.183, 7.772, 9.636], [9.26, 3.594, 5.709], [5.319, 1.043, 6.286], [2.799, 2.892, 9.132], [1.501, 8.684, 12.461], [3.032, 0.919, 11.277], [9.29, 6.03, 7.391], [9.034, 8.709, 5.682], [0.013, 8.662, 5.032], [8.076, 6.075, 6.31], [2.578, 8.879, 5.372], [1.52, 6.485, 5.283], [8.101, 0.973, 5.785], [6.314, 9.177, 11.974], [2.471, 7.754, 11.609], [9.213, 7.821, 10.97], [9.486, 6.707, 12.085], [3.565, 8.89, 7.801], [4.25, 2.17, 5.89], [3.935, 10.094, 11.428], [6.745, 1.695, 12.378], [6.982, 5.335, 23.261], [9.065, 0.724, 18.214], [4.27, 5.572, 23.361], [1.959, 5.041, 18.592], [3.394, 1.51, 15.933], [1.913, 3.474, 17.333], [0.058, 5.097, 21.379], [4.387, 1.67, 23.4], [8.294, 0.221, 23.403], [6.407, 5.28, 16.736], [5.309, 10.425, 17.751], [7.394, 7.336, 16.697], [5.374, 3.259, 14.979], [7.052, 7.263, 22.575], [1.488, 3.528, 21.792], [5.348, 7.285, 23.794], [0.068, 3.453, 23.38], [10.384, 4.792, 18.632], [1.316, 6.767, 20.016], [9.553, 10.365, 16.224], [5.581, 7.935, 16.228], [3.886, 3.265, 16.543], [8.522, 1.126, 21.029], [6.931, 4.012, 19.965], [9.644, 9.043, 23.196], [6.756, 10.362, 19.738], [9.529, 6.261, 19.694], [0.805, 10.213, 19.95], [9.331, 10.048, 19.838], [8.11, 8.021, 23.968], [8.397, 6.145, 21.43], [9.26, 5.072, 22.955], [5.777, 1.919, 21.968], [10.38, 2.972, 14.316], [2.801, 2.079, 22.319], [4.98, 5.36, 21.546], [3.078, 7.906, 15.332], [2.416, 4.985, 22.798], [3.065, 10.462, 23.56], [8.569, 8.976, 21.486], [6.472, 3.841, 21.813], [4.073, 5.101, 18.188], [3.565, 9.58, 21.035], [3.53, 8.709, 18.057], [10.343, 6.732, 23.441], [4.26, 8.899, 23.03], [6.058, 5.288, 18.744], [3.946, 6.857, 16.816], [4.717, 3.62, 23.875], [5.578, 10.48, 23.521], [8.105, 3.26, 22.859], [2.334, 3.868, 20.101], [1.944, 6.66, 17.383], [6.898, 1.129, 17.86], [2.93, 4.399, 12.893], [9.471, 1.764, 22.737], [8.174, 3.024, 17.55], [0.292, 0.315, 23.348], [0.468, 1.831, 21.28], [5.016, 9.143, 19.417], [6.914, 0.08, 21.895], [7.108, 3.514, 15.954], [0.743, 9.65, 16.739], [2.963, 7.313, 23.256], [1.774, 0.183, 21.827], [5.625, 2.75, 17.582], [1.38, 6.79, 22.049], [5.885, 8.734, 21.627], [8.114, 9.152, 16.914], [9.707, 8.18, 19.125], [0.922, 8.759, 22.164], [5.025, 9.908, 13.958], [3.572, 5.187, 15.611], [5.572, 7.272, 19.011], [3.931, 7.778, 12.447], [0.404, 4.994, 14.382], [1.393, 8.521, 18.456], [2.268, 6.189, 14.273], [7.931, 6.281, 18.471], [10.275, 2.698, 17.987], [7.228, 0.127, 13.754], [10.325, 1.568, 13.038], [8.424, 3.596, 11.468], [3.966, 9.931, 16.014], [8.291, 6.762, 15.078], [8.52, 3.755, 14.456], [7.293, 1.147, 15.83], [9.126, 5.726, 13.728], [4.674, 3.046, 12.962], [0.09, 10.12, 12.706], [3.057, 1.683, 12.651], [10.29, 1.885, 15.944]]}, "structure_after_r2SCAN": {"cell_angstrom": [10.5, 10.5, 29.0], "elements": "O O O Si O O Si Si O O O O O O Si O O Si Si O O O Si O O Si Si Si Si O O O Si Si O O O O O O O O O Si O Si O O O O O O Si Si Si O Si O Si O Si O O Si O Si Si O O O O O O O Hf Hf O O O Hf O O O Hf O Hf Hf O O O O Hf O Hf O O Hf O Hf O Hf O O Hf O Hf O O O O O O Hf O O O O Hf Hf Hf O O O O O Hf O Hf O O O Hf Hf Hf O O Hf O Hf O O O O O O O O O Y Y O Y Y O O Y O O O Sc Y Sc O O", "tags": "01010100010011000111100111110000001010000111001100110011100000001111001121211112211112222111111121111222212212222111221122211112121121122122112111111111111111111111", "positions_angstrom": [[1.491, 1.993, 8.655], [2.405, 4.153, 10.139], [9.067, 2.102, 5.149], [4.931, 9.224, 12.47], [9.126, 8.83, 7.306], [1.896, 6.226, 11.816], [10.117, 4.784, 8.03], [3.852, 3.66, 6.318], [1.049, 8.034, 7.373], [5.319, 8.536, 9.682], [8.272, 7.332, 5.306], [5.706, 0.946, 7.876], [7.196, 2.106, 9.648], [0.191, 10.202, 8.751], [5.2, 6.271, 6.932], [8.322, 10.027, 5.111], [3.523, 3.583, 7.878], [0.628, 0.988, 9.559], [2.022, 4.615, 11.637], [0.542, 3.792, 11.868], [9.197, 9.208, 11.567], [2.605, 4.09, 5.406], [10.39, 8.672, 8.309], [1.505, 0.436, 10.849], [7.728, 7.492, 10.264], [7.031, 2.737, 11.151], [6.771, 8.774, 10.261], [9.857, 3.445, 10.729], [1.323, 4.971, 5.78], [8.034, 4.657, 5.503], [4.728, 7.453, 5.926], [4.507, 6.543, 8.38], [7.152, 0.854, 8.627], [3.943, 8.838, 6.222], [2.805, 7.869, 10.061], [4.949, 4.838, 6.228], [10.086, 4.598, 9.613], [9.481, 3.463, 7.326], [6.614, 1.457, 5.43], [8.233, 0.871, 7.408], [0.058, 4.29, 5.04], [7.405, 10.011, 9.464], [9.588, 9.54, 14.222], [4.011, 7.937, 9.008], [1.112, 4.947, 7.408], [1.286, 8.006, 5.761], [9.965, 1.938, 10.144], [3.592, 1.868, 10.124], [4.82, 10.1, 5.796], [6.773, 6.34, 7.194], [5.78, 3.699, 11.385], [10.219, 7.755, 9.632], [9.26, 3.594, 5.709], [5.319, 1.043, 6.286], [2.786, 2.914, 9.146], [1.692, 8.694, 12.453], [3.005, 0.942, 11.352], [9.29, 6.03, 7.391], [9.034, 8.709, 5.682], [0.013, 8.662, 5.032], [8.076, 6.075, 6.31], [2.578, 8.879, 5.372], [1.52, 6.485, 5.283], [8.101, 0.973, 5.785], [6.46, 9.144, 11.835], [2.62, 7.683, 11.66], [9.214, 7.689, 10.941], [9.5, 6.584, 12.058], [3.565, 8.89, 7.801], [4.25, 2.17, 5.89], [4.077, 10.251, 11.543], [6.86, 1.59, 12.298], [7.715, 4.689, 23.041], [9.738, 0.462, 18.059], [5.003, 4.926, 23.141], [2.655, 4.586, 18.457], [3.955, 0.992, 16.037], [2.5, 3.123, 17.063], [0.806, 4.479, 21.158], [5.12, 1.024, 23.181], [9.027, -0.425, 23.183], [6.923, 4.92, 16.481], [5.898, 10.066, 17.775], [8.045, 7.038, 16.883], [5.848, 2.681, 14.882], [7.785, 6.617, 22.355], [2.221, 2.882, 21.572], [6.082, 6.639, 23.574], [0.801, 2.806, 23.16], [11.072, 4.314, 18.417], [2.047, 6.218, 19.771], [10.055, 10.022, 16.064], [6.337, 7.618, 16.072], [4.471, 2.762, 16.486], [9.266, 0.468, 20.821], [7.681, 3.293, 19.761], [10.378, 8.397, 22.976], [7.523, 9.729, 19.554], [10.213, 5.688, 19.505], [1.361, 9.539, 19.725], [9.879, 9.436, 19.478], [8.844, 7.375, 23.748], [9.13, 5.499, 21.21], [9.994, 4.426, 22.735], [6.51, 1.273, 21.748], [10.712, 2.671, 13.962], [3.534, 1.433, 22.099], [5.714, 4.713, 21.326], [3.855, 7.456, 15.253], [3.149, 4.339, 22.578], [3.798, 9.815, 23.34], [9.302, 8.33, 21.266], [7.205, 3.195, 21.593], [4.72, 4.657, 18.069], [4.291, 8.963, 20.825], [4.211, 8.116, 17.913], [11.077, 6.086, 23.221], [4.993, 8.253, 22.81], [6.781, 4.527, 18.492], [4.84, 6.342, 16.642], [5.451, 2.974, 23.656], [6.311, 9.834, 23.301], [8.838, 2.613, 22.639], [2.978, 3.199, 19.813], [2.603, 6.088, 17.031], [7.563, 0.714, 17.755], [3.051, 4.332, 12.83], [10.205, 1.118, 22.518], [8.755, 2.732, 17.31], [1.026, -0.331, 23.128], [1.224, 1.182, 21.092], [5.712, 8.582, 19.233], [7.647, -0.567, 21.675], [7.609, 3.084, 15.745], [1.175, 9.156, 16.566], [3.696, 6.667, 23.036], [2.507, -0.463, 21.607], [6.25, 2.45, 17.557], [2.113, 6.144, 21.829], [6.618, 8.088, 21.408], [8.676, 8.942, 17.152], [10.332, 7.528, 18.775], [1.655, 8.113, 21.944], [5.392, 9.813, 13.889], [4.259, 4.657, 15.388], [6.346, 6.752, 18.589], [4.128, 7.802, 12.346], [0.718, 4.678, 14.338], [2.023, 7.977, 18.172], [2.609, 5.773, 14.675], [8.562, 5.596, 18.38], [10.911, 2.328, 17.643], [7.675, -0.015, 13.452], [9.914, 1.297, 12.847], [8.424, 3.602, 11.408], [4.672, 9.462, 15.98], [9.097, 6.578, 15.33], [8.905, 3.565, 14.289], [7.811, 0.789, 15.738], [9.507, 5.57, 13.782], [4.729, 2.952, 13.063], [0.192, 9.938, 12.582], [2.824, 1.706, 12.739], [10.808, 1.517, 15.572]]}, "run_times": ["melt and quench of 2 cells with the learned potential PET-MAD, 64 runs (164 atoms): 2,374 to 6,176 s each on 4 vCPUs (AMD EPYC, Intel Xeon).", "r²SCAN relaxation, 128 runs (164 atoms): 116 to 1,543 s each on 16 vCPUs (AMD EPYC, Intel Xeon).", "HSE06 single point, 4 runs (164 atoms): 417 to 856 s each on 16 vCPUs (AMD EPYC, Intel Xeon)."]}